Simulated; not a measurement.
{"formula": "La5Au2Si2", "space_group": "Cmce", "property": "plasma frequency and Fermi velocity", "method": {"name": "r²SCAN", "program": "The DFT code and BoltzTraP2 26.3.1", "known_error": "In our tests on 28 metals, its plasma frequencies missed the measured ones by 13% in the median and were mostly too high, most of all in the magnets Fe and FeSn, at 1.7 and 2.6 times the measured."}, "notes": ["BoltzTraP2 interpolated the bands from 1205 irreducible k-points. The sums over the Fermi surface are at 300 K, without spin–orbit coupling. The plasma frequency is Drude's, unscreened. All electrons are taken to have one mean free path λ, which isn't calculated. Correlations that make electrons heavier are left out."], "structure": {"cell": {"a": 15.905, "b": 8.036, "c": 8.001}, "sites": [["La", "4a", 0, 0, 0], ["La", "16g", 0.1359, 0.1774, 0.3298], ["Au", "8d", 0.2046, 0, 0], ["Si", "8f", 0, 0.1129, 0.6129]], "relaxed_in": "r²SCAN", "starting_structure": "a calculated one from the Alexandria database"}, "values": {"plasma_frequency_eV": 1.99, "rms_fermi_velocity_1e5_m_per_s": 2.26, "resistivity_times_mean_free_path_1e-16_ohm_m2": 30.7, "lowest_plasma_frequency_eV": 1.76, "highest_plasma_frequency_eV": 2.11, "resistivity_times_mean_free_path_along_best_axis_1e-16_ohm_m2": 27.8, "resistivity_times_mean_free_path_along_worst_axis_1e-16_ohm_m2": 37.6}, "ground_state": {"method": "r²SCAN", "program": "dft", "energy_above_hull_meV_per_atom": 36, "magnetic_order": "none"}, "notes_on_the_results": {"notes": ["The plasma frequency is 2.11 eV along b, 2.08 along c and 1.76 along a, with a root mean square of 1.99. On their own k-mesh, these sums have 0.84 states per eV and atom at the Fermi level.", "The resistivity times λ is 27.8 × 10⁻¹⁶ Ω m² along c, 28.5 along b and 37.6 along a, with a harmonic mean of 30.7."]}, "run_times": {"this_property": ["r²SCAN single point with band energies, 9 runs (18 atoms, 90 k-points): from 22 s (bands at 32 k-points) to 2.9 min (bands at 1,205 k-points) on 16 vCPUs (AMD EPYC), summing to 12 min.", "BoltzTraP2, band interpolation and Boltzmann transport, 5 runs (18 atoms, 12 bands): from 3 s (32 irreducible k-points) to 11 s (1,205 irreducible k-points) on 4 vCPUs (AMD EPYC), summing to 25 s.", "Together these used 3.1 vCPU-hours."]}}